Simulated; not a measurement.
{"formula": "BaCo3O6", "space_group": "C2/m", "property": "magnetic ground state among collinear orders", "method": {"name": "r²SCAN+U (U = 2.3 eV on Co)", "program": "dft", "known_error": "On oxides and halides with a U in our tests, it told rightly whether a magnet has a net moment or is an antiferromagnet in 158 of 184, missed measured ordered moments by 0.3 μB on average, and gave an order to 10 of 11 that really have none. Its competing phases and elements may have used one too. Put on one zero, their energies agreed within 0.13 meV per atom in nine of ten, but about one magnetic run in fifty ended in another state."}, "notes": ["The moments are spins alone, and a site's is that within a sphere whose radius is about 0.4 of its atom's shortest bond.", "A label such as Co1 counts that element's sites, in the structure's order.", "In our tests on oxides, the gap in r²SCAN with a U missed measured ones by 0.5 eV on average, and was about as often too wide as too narrow.", "The nearest spins form triangles, whose three spins can't all be opposed. So a non-collinear order, which this search leaves out, may be lower."], "caution": "Some of these results are doubtful; see the notes after them.", "structure": {"cell": {"a": 4.897, "b": 8.451, "c": 6.326, "beta": 103.55}, "sites": [["Ba", "2a", 0, 0, 0], ["Co", "2d", 0, 0.5, 0.5], ["Co", "4h", 0, 0.1674, 0.5], ["O", "4i", 0.2199, 0, 0.6576], ["O", "8j", 0.2128, 0.3347, 0.6595]], "relaxed_in": "r²SCAN+U (U = 2.3 eV on Co)", "starting_structure": "a guess, made by putting other elements into another crystal's structure, and relaxing or resizing it with learned potentials"}, "values": {"magnetic_order": "antiferromagnetic", "kind_of_order_is_decided_in_this_method": true, "net_moment_μB_per_formula_unit": 0.0, "site_moments_μB": {"Co1": [1.04, -1.04]}, "list_of_orders": [{"order": "the ground state's order (spins opposed in 2/3 of the Co1–Co1 pairs at 4.89 Å, none at 6.33 Å and none at 7.03 Å)", "energy_meV_per_magnetic_atom": -4.3}, {"order": "spins opposed in 2/3 of the Co1–Co1 pairs at 4.89 Å, all at 6.33 Å and all at 7.03 Å", "energy_meV_per_magnetic_atom": -4.2}, {"order": "spins opposed in 2/3 of the Co1–Co1 pairs at 4.89 Å, none at 6.33 Å and all at 7.03 Å", "energy_meV_per_magnetic_atom": -4.2}, {"order": "spins opposed in 2/3 of the Co1–Co1 pairs at 4.89 Å, all at 6.33 Å and none at 7.03 Å", "energy_meV_per_magnetic_atom": -4.2}, {"order": "parallel spins", "energy_meV_per_magnetic_atom": 0}]}, "ground_state": {"method": "r²SCAN+U", "program": "dft", "energy_above_hull_meV_per_atom": 0}, "notes_on_the_results": {"notes": ["By their coarse meshes of k-points, the list's energies can be several meV off.", "Spins are opposed in 2/3 of the Co1–Co1 pairs at 4.89 Å and in none at 6.33 Å. The spins form alternating (010) layers, 4.2 Å apart.", "This is the lowest state found from 12 collinear starts. The list's distances and energies, per magnetic atom, are from rougher runs with fewer k-points, on the structure relaxed from parallel spins. With the full k-points, and relaxed only where that promised a gain, this state lies 4.3 meV per magnetic atom below parallel spins. Relaxing this order promised next to no gain, so its structure is the one to which the parallel start relaxed. The list leaves out further states, from −0.1 up. The atoms that count as magnetic here are 1/3 of the Co.", "The electrons with a U may settle in several states, and this is the lowest that a search found in this cell. A run that starts from free atoms' orbitals, with high parallel spins, ends instead in a metal with moments of 2.8 μB. That lies 349 meV per atom above the lowest state that a search of the orbitals finds, with both on a starting guess that a learned potential had relaxed and DFT hadn't."]}}